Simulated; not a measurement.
{"formula": "Y4PdC2", "space_group": "Cmcm", "property": "a calculation that gave no result", "of": {"calculation": "magnetocrystalline anisotropy", "settings": {"functional": "r2SCAN", "self-consistent": false}}, "method": {"name": "magnetocrystalline anisotropy, for the crystal as relaxed in r²SCAN", "program": "dft"}, "caution": "The crystal's structure or ground state is in some doubt; see the notes after the results.", "structure": {"cell": {"a": 3.686, "b": 12.134, "c": 12.781}, "sites": [["Y", "4a", 0, 0, 0], ["Y", "4c", 0, 0.4348, 0.25], ["Y", "8f", 0, 0.2658, 0.6063], ["Pd", "4c", 0, 0.1126, 0.25], ["C", "8f", 0, 0.3644, 0.0627]], "relaxed_in": "r²SCAN", "starting_structure": "a calculated one from the Alexandria database"}, "ground_state": {"method": "r²SCAN", "program": "dft", "energy_above_hull_meV_per_atom": 79, "magnetic_order": "ferromagnetic", "kind_of_order_is_decided_in_this_method": false}, "notes_on_the_results": {"notes": ["The anisotropy is not settled, since the spins' response to spin–orbit coupling could not be solved.", "The remaining notes are on the crystal's structure and ground state.", "The magnetic order is undecided, since a rougher run with opposed spins, which are slight within the atomic spheres, ended near or below parallel spins and wasn't followed up. DFT often gives a metal weak moments that the real one lacks, so this one's may not be real."]}, "run_times": {"this_calculation": ["r²SCAN single point with force-theorem magnetic anisotropy, stopped by an error (14 atoms, 180 k-points, spin-polarised): 54 s on 16 vCPUs (AMD EPYC)."]}}